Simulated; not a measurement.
{"formula": "Ba3Si4P6", "space_group": "P2_1/m", "property": "dielectric response", "method": {"name": "r²SCAN perturbation theory, at 0 K", "program": "dft", "known_error": "In our tests against measurements, in r²SCAN, electronic permittivities of main-group and closed-shell compounds were typically 4% too high (65 crystals)."}, "notes": ["In our tests on crystals that have gaps under 1.5 eV and no Pb or Bi, the electronic permittivity was up to 40% off.", "The indices and the reflectance, at normal incidence, hold well below the gap and above the vibrations, and the polarisability is by Clausius and Mossotti's relation. A single permittivity is a mean over directions, and the single index and the reflectance follow from the mean electronic permittivity. The principal indices are listed lowest first, and the birefringence is their spread.", "Tensors have x along a and y in the plane of a and b, and a Born tensor is that of the atom at its site's listed position, with a row for each direction of the field. An element's sites are numbered in the structure's order.", "The listed frequencies are harmonic, at Γ and transverse, with each degenerate set given once. Stability away from Γ wasn't calculated."], "caution": "Some of these results are doubtful; see the notes after them.", "values": {"static_permittivity": null, "electronic_permittivity": 8.6, "ionic_permittivity": null, "refractive_index": 2.93, "principal_refractive_indices": [2.85, 2.902, 3.042], "birefringence": 0.191, "reflectance_below_the_gap": 0.241, "electronic_polarisability_Å3_per_formula_unit": 54.2, "static_permittivity_tensor": null, "electronic_permittivity_tensor": [[9.25, 0, 0.01], [0, 8.13, 0], [0.01, 0, 8.42]], "born_charges_e": [{"site": "Ba1", "mean": 3.03, "tensor": [[3.47, 0, 0], [0, 2.71, 0], [0, 0, 2.91]]}, {"site": "Ba2", "mean": 2.73, "tensor": [[1.94, 0, -0.02], [0, 3.03, 0], [-0.04, 0, 3.23]]}, {"site": "Ba3", "mean": 3.11, "tensor": [[2.87, 0, 0.03], [0, 2.87, 0], [0.05, 0, 3.6]]}, {"site": "Si1", "mean": 2.25, "tensor": [[2.86, 0, -0.67], [0, 1.99, 0], [-0.07, 0, 1.9]]}, {"site": "Si2", "mean": 2.14, "tensor": [[2.63, 0, 0.68], [0, 1.94, 0], [0.07, 0, 1.84]]}, {"site": "Si3", "mean": 0.97, "tensor": [[1.6, 0, 0.01], [-0.01, 0.42, -0.34], [0, 0.33, 0.88]]}, {"site": "P1", "mean": -2.76, "tensor": [[-3.68, 0, 0.1], [0, -1.81, 0], [0.09, 0, -2.79]]}, {"site": "P2", "mean": -2.57, "tensor": [[-3.05, 0, -0.11], [0, -1.79, 0], [-0.1, 0, -2.87]]}, {"site": "P3", "mean": -2.46, "tensor": [[-2.54, -0.37, -0.42], [-0.22, -2.44, 0.22], [-0.07, 0.01, -2.4]]}, {"site": "P4", "mean": -2.47, "tensor": [[-2.58, -0.39, 0.4], [-0.22, -2.44, -0.2], [0.07, -0.01, -2.4]]}], "infrared_active_frequencies_cm-1": [21, 37, 65, 67, 71, 94, 99, 103, 113, 116, 123, 134, 149, 169, 193, 194, 203, 206, 214, 240, 242, 259, 283, 299, 344, 353, 387, 391, 403, 420, 424, 441, 452, 468, 477, 486], "permittivity_that_each_adds": null, "other_optical_frequencies_cm-1": [37, 49, 51, 62, 69, 79, 81, 82, 107, 108, 113, 123, 151, 163, 164, 172, 190, 191, 203, 217, 234, 241, 243, 246, 297, 344, 348, 371, 382, 394, 422, 434, 439, 467, 476, 477, 487, 487, 499], "highest_polar_longitudinal_frequency_cm-1": 502}, "structure": {"cell": {"a": 7.548, "b": 7.334, "c": 11.597, "beta": 99.36}, "sites": [["Ba", "2e", 0.0016, 0.25, 0.0062], ["Ba", "2e", 0.4124, 0.25, 0.6481], ["Ba", "2e", 0.9083, 0.25, 0.6371], ["Si", "2e", 0.3228, 0.25, 0.2974], ["Si", "2e", 0.8261, 0.25, 0.2974], ["Si", "4f", 0.4773, 0.5785, 0.9097], ["P", "2e", 0.1036, 0.25, 0.413], ["P", "2e", 0.6031, 0.25, 0.4133], ["P", "4f", 0.2024, 0.5022, 0.8178], ["P", "4f", 0.2936, 0.0023, 0.1822]], "relaxed_in": "r²SCAN", "starting_structure": "a measured one from the Crystallography Open Database"}, "ground_state": {"method": "r²SCAN", "program": "dft", "energy_above_hull_meV_per_atom": 0, "magnetic_order": "none"}, "notes_on_the_results": {"notes": ["The least direct gap is only 0.69 eV in r²SCAN, whose gaps are usually too narrow, so the electronic permittivity and the figures that grow with it may be too large. In our tests r²SCAN's ε∞ was 7% above measurement in GaAs, but 29% in Cu₂O, whose band edge has d states.", "The static permittivity is too unsure to count as a result. It rests on a polar vibration so soft, at 21 cm⁻¹, that a small error in the forces would change it by more than a fifth. As calculated, the static permittivity would be 92.0 along b, and from 14.6 to 15.5 in the plane of a and c, with a mean of 40.7. The polar vibrations' mean frequency, weighted by what each adds and taken over inverse squares, is only roughly 23 cm⁻¹.", "The lowest optical vibration's kinetic energy is 59% P and 32% Ba, and the highest one's 66% Si and 34% P.", "The structure's symmetry forbids piezoelectricity.", "The remaining notes are on the crystal's structure and ground state.", "At its size, the gap in r²SCAN is typically 20 to 40% too narrow, by our tests, and can be under half the real one."]}, "run_times": {"this_property": ["r²SCAN DFPT Γ-point phonons, permittivity and Born charges with their ground state (26 atoms, 60 k-points, further k-points of its own for the field's response): 5.7 min on 16 vCPUs (AMD EPYC).", "r²SCAN DFPT Γ-point phonons with their ground state (26 atoms, 224 k-points): 13 s on one H100 GPU.", "Together these used 92 vCPU-minutes and 13 s of an H100."]}}